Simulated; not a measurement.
{"formula": "ZrRhIn2", "space_group": "I4/mmm", "property": "orbital make-up of the electronic states", "method": {"name": "r²SCAN, with Löwdin's projections of the states", "program": "our DFT code", "known_error": "In our tests on 61 crystals, our DFT code and VASP agreed within 0.05 eV on a centre and 1 point on a share nine times in ten, but another choice of orbitals often changes a share by 10 to 60% of itself, and typically moves a centre by 0.1 eV, or by 0.3 for an early metal's d and 0.7 for a metal's p."}, "notes": ["Our DFT code projects the states on free atoms' orbitals, made orthogonal by Löwdin's method, and our own script averages over energy, so counts and shares are approximate.", "A shell's centre is the mean energy of the middle 80% of its filled states, over all its element's atoms, and its marks are the means around their 10% and 90% points. Its count includes its share of the bonds, so a formally empty shell has one too.", "Energies are from the Fermi level, and states are counted down to −12 eV, or −17 for Zr 4d, In 5s and In 5p. A shell may have gaps between its marks, so its centre is a mean and needn't be a level. Weight in a distant band can pull a mark far out, and the centre too.", "Densities of states are of both spins, and are converged to about 5%, except beside narrow peaks and in dips. Those at the Fermi level are averaged over about 0.1 eV, so beside a steep edge they take in its tail.", "The rest of the states lies in shells that aren't named, such as most elements' outer s, or in no orbital, as between the atoms. Most metals' empty p shells aren't projected on, so their neighbours' counts and shares take in part of that weight.", "These states are calculated without spin–orbit coupling, which would split In 5p."], "structure": {"cell": {"a": 4.383, "c": 16.345}, "sites": [["Zr", "4e", 0, 0, 0.1367], ["Rh", "4d", 0, 0.5, 0.25], ["In", "4c", 0, 0.5, 0], ["In", "4e", 0, 0, 0.3521]], "relaxed_in": "r²SCAN", "starting_structure": "a calculated one from the Alexandria database"}, "values": {"filled_shells": {"Zr 4d": {"electrons_per_atom": 3.0, "centre_eV": -2.53, "lower_mark_eV": -5.6, "upper_mark_eV": -0.5}, "Rh 4d": {"electrons_per_atom": 8.3, "centre_eV": -2.84, "lower_mark_eV": -4.3, "upper_mark_eV": -1.4}, "In 5s": {"electrons_per_atom": 1.1, "centre_eV": -6.14, "lower_mark_eV": -8.9, "upper_mark_eV": -2.1}, "In 5p": {"electrons_per_atom": 2.1, "centre_eV": -3.47, "lower_mark_eV": -7.4, "upper_mark_eV": -0.8}}, "states_at_the_fermi_level_per_eV_per_atom": 0.65, "mean_states_per_eV_per_atom_in_ranges_from_the_fermi_level": {"−1.5 to 0 eV": 0.47, "−0.3 to 0 eV": 0.44, "0 to 0.3 eV": 0.63, "0 to 1.5 eV": 0.59}, "shares_at_the_fermi_level_percent": {"Rh 4d": 39, "Zr 4d": 34, "In 5p": 20, "In 5s": 3, "the rest": 3}, "states_at_the_fermi_level_per_eV_per_atom_of_its_element": {"Zr 4d": 0.89, "Rh 4d": 1.02, "In 5s": 0.043, "In 5p": 0.26}}, "ground_state": {"method": "r²SCAN", "program": "our DFT code", "energy_above_hull_meV_per_atom": 52, "magnetic_order": "none"}, "notes_on_the_results": {"notes": ["Within 1.5 eV of the Fermi level the density of states, per eV and atom and averaged over about 0.1 eV, is highest (1.01) at the upper end of that range. Within 1.5 eV of the Fermi level it is lowest (0.30) at −0.35 eV."]}, "run_times": {"this_property": ["Our DFT code, r²SCAN single point with density of states (8 atoms, 9×9×9 k-mesh, 16×16×16 k-mesh for the density of states): 18 s on 16 vCPUs (AMD EPYC)."]}}